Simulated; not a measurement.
{"formula": "Mg6PtAu5", "space_group": "Immm", "property": "orbital make-up of the electronic states", "method": {"name": "r²SCAN, with Löwdin's projections of the states", "program": "our DFT code", "known_error": "In our tests on 61 crystals, our DFT code and VASP agreed within 0.05 eV on a centre and 1 point on a share nine times in ten, but another choice of orbitals often changes a share by 10 to 60% of itself, and typically moves a centre by 0.1 eV, or by 0.3 for an early metal's d and 0.7 for a metal's p."}, "notes": ["Our DFT code projects the states on free atoms' orbitals, made orthogonal by Löwdin's method, and our own script averages over energy, so counts and shares are approximate.", "A shell's centre is the mean energy of the middle 80% of its filled states, over all its element's atoms, and its marks are the means around their 10% and 90% points. Its count includes its share of the bonds, so a formally empty shell has one too.", "Energies are from the Fermi level, and states are counted down to −12 eV. A shell may have gaps between its marks, so its centre is a mean and needn't be a level. Weight in a distant band can pull a mark far out, and the centre too.", "Densities of states are of both spins, and are converged to about 5%, except beside narrow peaks and in dips. Those at the Fermi level are averaged over about 0.1 eV, so beside a steep edge they take in its tail.", "These states are calculated without spin–orbit coupling, which would split Au 5d and Pt 5d."], "caution": "Some of these results are doubtful; see the notes after them.", "structure": {"cell": {"a": 4.585, "b": 6.526, "c": 13.758}, "sites": [["Mg", "4g", 0, 0.242, 0], ["Mg", "8l", 0, 0.2539, 0.3366], ["Pt", "2b", 0, 0.5, 0.5], ["Au", "2c", 0.5, 0.5, 0], ["Au", "4i", 0, 0, 0.1683], ["Au", "4j", 0.5, 0, 0.3331]], "relaxed_in": "r²SCAN", "starting_structure": "a calculated one from the Alexandria database"}, "values": {"filled_shells": {"Pt 5d": {"electrons_per_atom": 9.5, "centre_eV": -3.14, "lower_mark_eV": -4.8, "upper_mark_eV": -2.0}, "Au 5d": {"electrons_per_atom": 9.8, "centre_eV": -5.1, "lower_mark_eV": -6.1, "upper_mark_eV": -3.9}}, "states_at_the_fermi_level_per_eV_per_atom": 0.28, "mean_states_per_eV_per_atom_in_ranges_from_the_fermi_level": {"−1.5 to 0 eV": 0.29, "−0.3 to 0 eV": 0.27, "0 to 0.3 eV": 0.27, "0 to 1.5 eV": 0.26}, "shares_at_the_fermi_level_percent": {"Au 5d": 7, "Pt 5d": 6, "the rest": 87}, "states_at_the_fermi_level_per_eV_per_atom_of_its_element": {"Pt 5d": 0.21, "Au 5d": 0.049}}, "ground_state": {"method": "r²SCAN", "program": "our DFT code", "energy_above_hull_meV_per_atom": 7, "magnetic_order": "none"}, "notes_on_the_results": {"notes": ["Within 1.5 eV of the Fermi level the density of states, per eV and atom and averaged over about 0.1 eV, is highest (0.31) at −0.95 eV. Within 1.5 eV of the Fermi level it is lowest (0.25) at +1.45 eV.", "The rest of the states lies in shells that aren't named, such as most elements' outer s, or in no orbital, as between the atoms. At the Fermi level it is so large that the named shells are a poor description. Most metals' empty p shells aren't projected on, so their neighbours' counts and shares take in part of that weight."]}, "run_times": {"this_property": ["Our DFT code, r²SCAN single point with density of states (12 atoms, 8×8×8 k-mesh, 15×15×15 k-mesh for the density of states): 50 s on 16 vCPUs (AMD EPYC)."]}}